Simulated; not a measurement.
{"formula": "ZrTiMn2", "space_group": "P4/mmm", "property": "plasma frequency and Fermi velocity", "method": {"name": "r²SCAN", "program": "The DFT code and BoltzTraP2 26.3.1", "known_error": "In our tests on 28 metals, its plasma frequencies missed the measured ones by 13% in the median and were mostly too high, most of all in the magnets Fe and FeSn, at 1.7 and 2.6 times the measured."}, "notes": ["BoltzTraP2 interpolated the bands from 671 irreducible k-points. The sums over the Fermi surface are at 300 K, without spin–orbit coupling. The plasma frequency is Drude's, unscreened. All electrons are taken to have one mean free path λ, which isn't calculated. Correlations that make electrons heavier are left out.", "These are the figures of the magnetic order that is given, and can change much with that order.", "The remaining notes are on the crystal's structure and ground state.", "r²SCAN can give a metal moments that are too large, or that the real one lacks, and can choose the wrong order.", "r²SCAN's large moments on Mn made several metals' volumes over 5% too large in our tests."], "structure": {"cell": {"a": 3.197, "c": 6.599}, "sites": [["Zr", "1a", 0, 0, 0], ["Ti", "1b", 0, 0, 0.5], ["Mn", "2h", 0.5, 0.5, 0.2827]], "relaxed_in": "r²SCAN", "starting_structure": "a calculated one from the Alexandria database"}, "values": {"plasma_frequency_eV": 5.34, "rms_fermi_velocity_1e5_m_per_s": 4.03, "resistivity_times_mean_free_path_1e-16_ohm_m2": 7.58, "lowest_plasma_frequency_eV": 5.19, "highest_plasma_frequency_eV": 5.41, "resistivity_times_mean_free_path_along_best_axis_1e-16_ohm_m2": 7.18, "resistivity_times_mean_free_path_along_worst_axis_1e-16_ohm_m2": 8.51, "spin_polarisation_of_current_percent": 19}, "ground_state": {"method": "r²SCAN", "program": "dft", "energy_above_hull_meV_per_atom": 66, "magnetic_order": "ferrimagnetic"}, "notes_on_the_results": {"notes": ["The plasma frequency is 5.41 eV in the ab plane and 5.19 along c, with a root mean square of 5.34.", "The resistivity times λ is 7.18 × 10⁻¹⁶ Ω m² in the ab plane and 8.51 along c, with a harmonic mean of 7.58.", "The mean plasma frequency is 4.11 eV for the majority spin and 3.41 eV for the minority spin, which add in squares. In these sums the two spins have 0.34 and 0.80 states per eV and atom, with root-mean-square velocities of 5.67 and 3.07 × 10⁵ m/s. With one relaxation time, the current's spin polarisation is 19%, in favour of the majority spin."]}, "run_times": {"this_property": ["r²SCAN single point with band energies, 5 runs (4 atoms, 3,150 k-points, spin-polarised): from 8 s to 12 s (both of those: bands at 320 k-points) on 16 vCPUs (AMD EPYC), summing to 48 s.", "BoltzTraP2, band interpolation and Boltzmann transport, 3 runs (4 atoms, 11 bands): from 11 s (288 irreducible k-points) to 13 s (671 irreducible k-points) on 4 vCPUs (AMD EPYC), summing to 36 s.", "Together these used 15 vCPU-minutes."]}}